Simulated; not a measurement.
{"material": "amorphous Si₀.₆Ho₀.₄O₁.₈ on 4H-SiC", "family": "amorphous insulators on GaN and silicon carbide", "design": {"channel": "4H-SiC", "host": "Si", "guest": "Ho", "share": 0.4, "nitrogen": 0}, "what": "band alignment of amorphous Si₀.₆Ho₀.₄O₁.₈ on 4H-SiC(0001)", "method": "The line-up is the mean of 10 stacks in r²SCAN, and the insulator's edges are the median of 6 vibrating cells in dielectric-dependent PBE0. All were quenched with the learned potential PET-MAD. The channel's edges are HSE06's, with spin–orbit coupling. The code is our DFT code, but for the channel's lattice and spin–orbit shift and the permittivity, which are VASP's. The interfaces are abrupt, with no interlayer. A stack has a gap if r²SCAN gives it over 0.3 eV at its one k-point. The others are averaged in, and the barriers are unsound if they are the majority. The optical permittivity is from r²SCAN in VASP.", "check_against_measurements": {"summary": "Barriers for holes were compared with 18 photoemission values from three groups, mostly of simple oxides on GaN. A change of insulator within one group's values was 0.63 eV off, against 1.03 eV for predicting no change, but among the metal oxides alone it was hardly better than predicting no change. Barriers for electrons failed the same check (1.6 eV off, no better than no change), and oxynitrides, the interface's own dipole and the other properties are unchecked.", "properties": {"barrier for holes": {"bar": "missed, with an error in a change of 0.63 eV, where 0.5 was allowed and predicting no change gives 1.03", "least_change_taken_as_resolved": "0.65 eV"}}, "failed": {"barrier for electrons": "an error in a change of 1.63 eV, against a bar of 0.50 and 1.60 for predicting no change"}}, "known_limit": "Against 12 measured cases on GaN and SiC, ten of this method's conduction edges were within about 0.8 eV, as often high as low. MgO's was about 3 eV too low, and that of an oxide of Al and Ti 1.5 eV too high. So a change in the barrier for electrons between insulators was no better than predicting none. Where our DFT code holds a lanthanide's 4f shell in the core, it uses pslibrary's PAW files with an added f projector. That projector was set by agreement with VASP, so a repeat in VASP isn't wholly independent.", "caveats": ["The learned potential treated Ho as Y. DFT has Ho with its 4f shell in the core, so the edges leave out any 4f levels.", "By our own rule, a cell is partly crystallised if its cations' strongest Bragg peak is over half a perfect crystal's. Glassy ones have 0.15 to 0.4 of it, and some lie between.", "The hybrid's gaps of these glasses can miss those of real films by about 2 eV either way. Silica's is 9.9 eV against a measured 8.9 (Afanas'ev and Stesmans, 2000), and MgO's barriers on GaN are 2.3 eV for holes and 0.1 for electrons, against a measured 1.2 and 2.8 (Supardan and colleagues, 2019)."], "against_photoemission": "This very pair wasn't compared. In the check's SiO₂ on 4H-SiC, the insulator's conduction edge over the channel's valence edge is 0.13 eV above one group's measured value, and the barrier for holes is 0.88 eV above one group's measured value. This design may miss by another amount.", "percent_of_stacks_with_a_gap": 100.0, "channel_gap_ev": 3.137, "values": {"electron_barrier_ev": 1.761, "hole_barrier_ev": 2.815, "insulator_gap_ev": 7.714, "density_g_cm3": 4.749, "optical_permittivity": 2.756}, "standard_errors_of_sampling": {"electron_barrier_ev": 0.121, "hole_barrier_ev": 0.16, "insulator_gap_ev": 0.145, "density_g_cm3": 0.036, "optical_permittivity": 0.027}, "partly_crystallised_but_counted_with_the_rest": {"stacks": "0 of 10", "cells_of_the_glass": "0 of 6"}, "definitions": "The barrier for holes is the channel's valence edge less the insulator's, and that for electrons is the insulator's conduction edge less the channel's. By our own rule, the glass's valence edge passes over one filled level for every 20 anions, which in oxides usually puts it 0.2 to 0.7 eV under the highest, and with nitrogen can put it further. Its conduction edge passes over up to as many empty levels that are spread over fewer than ten atoms.", "run_times": ["r²SCAN and HSE06 on the channel's crystal in our DFT code (8 atoms): 8 s on 16 vCPUs (Intel Xeon).", "melt, quench and vibrations of the glass with PET-MAD, 6 runs (112 atoms): 2,403 to 2,603 s each on 4 vCPUs (AMD EPYC).", "r²SCAN relaxation of the glass in our DFT code, 6 runs (112 atoms): 119 to 552 s each on 16 vCPUs (AMD EPYC, Intel Xeon).", "levels of the glass in our DFT code, once with HSE06 and twice with dielectric-dependent PBE0, 6 runs (112 atoms): 223 to 451 s each on 16 vCPUs (AMD EPYC, Intel Xeon).", "melt and quench of the insulator on the channel with PET-MAD, 10 runs (278 atoms): 1,169 to 2,249 s each on 16 vCPUs (AMD EPYC).", "r²SCAN relaxation of the stack in our DFT code, 10 runs (374 atoms): 228 to 746 s each on 16 vCPUs (Intel Xeon)."]}